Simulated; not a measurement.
{"material": "GaS on ZrNI", "family": "stacked monolayers of unlike semiconductors", "design": {"first": "ZrNI", "second": "GaS"}, "what": "The band offsets of one monolayer on another. The barrier for an electron is the second sheet's conduction edge less the first's, and for a hole the first's valence edge less the second's. Where a sheet's two faces are of different elements, the one named last faces the other sheet. A polar sheet's free structure may be given either way up. No sheet's stability was tested. Structures are Cartesian, in Å.", "method": "Each free sheet is relaxed in r²SCAN+rVV10 within its structure type, after a rough relaxation in PBEsol. Its band edges against the vacuum are HSE06's, with r²SCAN's shift by spin–orbit coupling. A slightly strained common cell, relaxed in r²SCAN+rVV10, adds the dipole that joining makes. It stands for a twisted or incommensurate stack, on which the spacing and binding depend. The sheets' mixing of states and screening of each other are left out, as are excitons, and an alloy is one ordered cell. All is in VASP, without spin polarisation.", "check_against_measurements": {"summary": "No barrier for electrons was scored against a measurement in this family. Five between dichalcogenides of Mo, W or Pt were missed by 0.07 eV on average (Baranowski 2017, Li 2021, Catanzaro 2023, Zhao 2024, Zhang 2025). The one that was found for another sheet, from MoS₂ into BN, is converted from two measurements for holes that disagree (Xing 2020, Huberich 2026), and the calculation is 1.3 eV under their mean. The barrier for holes failed its check, mostly through doubtful measurements that it missed by up to 2.8 eV, as from WSe₂ into SnS₂ (Zribi 2019). It was 0.4 to 0.5 eV too small into BN from three dichalcogenides (Ulstrup 2019, Sushko 2020, Magorrian 2022), and 0.4 too large from MoSe₂ into PbI₂ (Xiao 2020). From WS₂ into GaS it is 0.97 eV, against 0.58 for stoichiometric GaS and 0.92 for a sulphur-poor film (Lu 2021). The least change below is a guess from those misses. No binding energy was checked.", "properties": {"barrier for electrons": {"bar": "unchecked", "least_change_taken_as_resolved": "0.6 eV"}}, "failed": {"barrier for holes": "an error in a change of 1.12 eV, against a bar of 0.35 and 1.07 for predicting no change, mostly through three doubtful measurements among nine"}}, "first": {"name": "ZrNI", "formula": "ZrNI", "structure_type": "like β-ZrNCl", "edges_against_the_facing_vacuum_eV": {"r2SCAN": {"valence": -5.432, "conduction": -4.397}, "HSE06": {"valence": -5.728, "conduction": -4.191}, "HSE06_with_spin_orbit_shift": {"valence": -5.343, "conduction": -4.175}}, "edges_in_this_cell's_zone": ["Γ", "K"], "gap_eV": 1.168, "least_direct_gap_eV": 2.398, "vacuum_rise_from_far_to_facing_side_eV": -0.0, "before_relaxing": {"symbols": ["I", "Zr", "N", "N", "Zr", "I"], "cell": [[3.62, 0.0, 0.0], [-1.81, 3.135012, 0.0], [0.0, 0.0, 21.206068]], "positions": [[1.81, 1.045004, 7.0], [0.0, 0.0, 9.303034], [-0.0, 2.090008, 9.753034], [0.0, 0.0, 11.453034], [-0.0, 2.090008, 11.903034], [1.81, 1.045004, 14.206068]]}, "relaxed": {"symbols": ["I", "Zr", "N", "N", "Zr", "I"], "cell": [[3.727446, 0.0, 0.0], [-1.863723, 3.228063, 0.0], [0.0, 0.0, 20.955264]], "positions": [[1.863723, 1.076021, 7.0], [0.0, -0.0, 9.203664], [0.0, 2.152042, 9.609057], [0.0, -0.0, 11.346207], [0.0, 2.152042, 11.7516], [1.863723, 1.076021, 13.955264]]}}, "second": {"name": "GaS", "formula": "GaS", "structure_type": "like GaSe, with pairs of bonded cations", "edges_against_the_facing_vacuum_eV": {"r2SCAN": {"valence": -6.477, "conduction": -3.628}, "HSE06": {"valence": -6.811, "conduction": -3.51}, "HSE06_with_spin_orbit_shift": {"valence": -6.807, "conduction": -3.509}}, "edges_in_this_cell's_zone": ["0.34 Å⁻¹ from Γ", "M"], "gap_eV": 3.297, "least_direct_gap_eV": 3.82, "vacuum_rise_from_far_to_facing_side_eV": 0.0, "before_relaxing": {"symbols": ["S", "Ga", "Ga", "S"], "cell": [[3.4958, 0.0, 0.0], [-1.7479, 3.027452, 0.0], [0.0, 0.0, 18.517846]], "positions": [[0.0, 2.018301, 7.0], [0.0, 0.0, 8.038923], [0.0, 0.0, 10.478923], [0.0, 2.018301, 11.517846]]}, "relaxed": {"symbols": ["S", "Ga", "Ga", "S"], "cell": [[3.574396, 0.0, 0.0], [-1.787198, 3.095518, 0.0], [0.0, 0.0, 18.595889]], "positions": [[-0.0, 2.063679, 7.0], [-0.0, 0.0, 8.078039], [-0.0, 0.0, 10.51785], [-0.0, 2.063679, 11.595889]]}}, "alignment": "type I, with both carriers lowest in ZrNI", "barriers_from_first_into_second_eV": {"electron": 0.684, "hole": 1.445}, "stack": {"principal_strains": [[-0.0203, -0.0203], [0.0216, 0.0216]], "spacing_A": 3.668, "rigid_binding_meV_per_A2": 13.78, "rise_of_second_sheet_by_the_dipole_eV": 0.019, "before_relaxing": {"symbols": ["I", "Zr", "N", "N", "Zr", "I", "I", "Zr", "N", "N", "Zr", "I", "I", "Zr", "N", "N", "Zr", "I", "I", "Zr", "N", "N", "Zr", "I", "I", "Zr", "N", "N", "Zr", "I", "I", "Zr", "N", "N", "Zr", "I", "I", "Zr", "N", "N", "Zr", "I", "S", "Ga", "Ga", "S", "S", "Ga", "Ga", "S", "S", "Ga", "Ga", "S", "S", "Ga", "Ga", "S", "S", "Ga", "Ga", "S", "S", "Ga", "Ga", "S", "S", "Ga", "Ga", "S"], "cell": [[9.661551, 0.0, 0.0], [4.830776, 8.367149, 0.0], [0.0, 0.0, 29.088153]], "positions": [[7.591219, 5.179663, 7.0], [8.28133, 7.171842, 9.203664], [9.661551, 5.578099, 9.609057], [8.28133, 7.171842, 11.346207], [9.661551, 5.578099, 11.7516], [7.591219, 5.179663, 13.955264], [11.041773, 3.984356, 7.0], [11.731883, 5.976535, 9.203664], [3.450554, 4.382792, 9.609057], [11.731883, 5.976535, 11.346207], [3.450554, 4.382792, 11.7516], [11.041773, 3.984356, 13.955264], [4.830776, 2.78905, 7.0], [5.520886, 4.781228, 9.203664], [6.901108, 3.187485, 9.609057], [5.520886, 4.781228, 11.346207], [6.901108, 3.187485, 11.7516], [4.830776, 2.78905, 13.955264], [8.281329, 1.593743, 7.0], [8.97144, 3.585921, 9.203664], [10.351662, 1.992178, 9.609057], [8.97144, 3.585921, 11.346207], [10.351662, 1.992178, 11.7516], [8.281329, 1.593743, 13.955264], [2.070332, 0.398436, 7.0], [2.760443, 2.390614, 9.203664], [4.140665, 0.796871, 9.609057], [2.760443, 2.390614, 11.346207], [4.140665, 0.796871, 11.7516], [2.070332, 0.398436, 13.955264], [10.351662, 7.570277, 7.0], [6.210997, 1.195307, 9.203664], [12.421994, 7.968713, 9.609057], [6.210997, 1.195307, 11.346207], [12.421994, 7.968713, 11.7516], [10.351662, 7.570277, 13.955264], [4.140665, 6.37497, 7.0], [0.0, 0.0, 9.203664], [6.210997, 6.773406, 9.609057], [0.0, 0.0, 11.346207], [6.210997, 6.773406, 11.7516], [4.140665, 6.37497, 13.955264], [9.971551, 5.748099, 22.088153], [11.351773, 7.341842, 21.010114], [11.351773, 7.341842, 18.570303], [9.971551, 5.748099, 17.492264], [9.28144, 2.162178, 22.088153], [10.661662, 3.755921, 21.010114], [10.661662, 3.755921, 18.570303], [9.28144, 2.162178, 17.492264], [6.520997, 4.552792, 22.088153], [7.901219, 6.146535, 21.010114], [7.901219, 6.146535, 18.570303], [6.520997, 4.552792, 17.492264], [5.830886, 0.966871, 22.088153], [7.211108, 2.560614, 21.010114], [7.211108, 2.560614, 18.570303], [5.830886, 0.966871, 17.492264], [3.070443, 3.357485, 22.088153], [4.450665, 4.951228, 21.010114], [4.450665, 4.951228, 18.570303], [3.070443, 3.357485, 17.492264], [7.211108, 8.138713, 22.088153], [3.760554, 1.365307, 21.010114], [3.760554, 1.365307, 18.570303], [7.211108, 8.138713, 17.492264], [13.422105, 6.943406, 22.088153], [0.31, 0.17, 21.010114], [0.31, 0.17, 18.570303], [13.422105, 6.943406, 17.492264]]}, "relaxed": {"symbols": ["I", "Zr", "N", "N", "Zr", "I", "I", "Zr", "N", "N", "Zr", "I", "I", "Zr", "N", "N", "Zr", "I", "I", "Zr", "N", "N", "Zr", "I", "I", "Zr", "N", "N", "Zr", "I", "I", "Zr", "N", "N", "Zr", "I", "I", "Zr", "N", "N", "Zr", "I", "S", "Ga", "Ga", "S", "S", "Ga", "Ga", "S", "S", "Ga", "Ga", "S", "S", "Ga", "Ga", "S", "S", "Ga", "Ga", "S", "S", "Ga", "Ga", "S", "S", "Ga", "Ga", "S"], "cell": [[9.661551, 0.0, 0.0], [4.830776, 8.367149, 0.0], [0.0, 0.0, 29.251637]], "positions": [[7.591046, 5.179851, 7.0], [8.28218, 7.171923, 9.224698], [9.661251, 5.577968, 9.646838], [8.282681, 7.17281, 11.403677], [9.661391, 5.578111, 11.828628], [7.596562, 5.183094, 14.053192], [11.041635, 3.984208, 7.000012], [11.73143, 5.975897, 9.224813], [3.450622, 4.383337, 9.646371], [11.731109, 5.975379, 11.404322], [3.451081, 4.382595, 11.826931], [11.039756, 3.984228, 14.059789], [4.830747, 2.789066, 7.000105], [5.520729, 4.780441, 9.224382], [6.901434, 3.187296, 9.646545], [5.522183, 4.779439, 11.403178], [6.90082, 3.18699, 11.826839], [4.832438, 2.789767, 14.060707], [8.28132, 1.593784, 7.000371], [8.971168, 3.586475, 9.224827], [10.351684, 1.992177, 9.646822], [8.970832, 3.585808, 11.404483], [10.351227, 1.991989, 11.825745], [8.276258, 1.589896, 14.051686], [2.070359, 0.398407, 7.000279], [2.761161, 2.390939, 9.224433], [4.14041, 0.796979, 9.64649], [2.761323, 2.392258, 11.403668], [4.14078, 0.797444, 11.826466], [2.066623, 0.404455, 14.042488], [10.35186, 7.57029, 7.000043], [6.210529, 1.195843, 9.224344], [12.421798, 7.968362, 9.647102], [6.209615, 1.195198, 11.403416], [12.421825, 7.968309, 11.825381], [10.351409, 7.569338, 14.058612], [4.140656, 6.375045, 7.00031], [-0.000157, 0.000111, 9.223845], [6.21112, 6.773674, 9.647127], [-0.000888, 0.000208, 11.403007], [6.211172, 6.773792, 11.824436], [4.144388, 6.369666, 14.042147], [9.971932, 5.749469, 22.251637], [11.351154, 7.343093, 21.211102], [11.347992, 7.344676, 18.767307], [9.972853, 5.748427, 17.714197], [9.281855, 2.163676, 22.250133], [10.663176, 3.758918, 21.208982], [10.667137, 3.760647, 18.764984], [9.286805, 2.166891, 17.723583], [6.520081, 4.551644, 22.250206], [7.901042, 6.144101, 21.208239], [7.90512, 6.139655, 18.764478], [6.517397, 4.551719, 17.718578], [5.831851, 0.967253, 22.25055], [7.211205, 2.561989, 21.208125], [7.207428, 2.562208, 18.762356], [5.832954, 0.966292, 17.712796], [3.069378, 3.357892, 22.249132], [4.451649, 4.949213, 21.207873], [4.451035, 4.950026, 18.763451], [3.069518, 3.357755, 17.715605], [7.210843, 8.13761, 22.248276], [3.761188, 1.363316, 21.209925], [3.763176, 1.360081, 18.76282], [7.211647, 8.130572, 17.731303], [13.42245, 6.94224, 22.249783], [0.30751, 0.171422, 21.210528], [0.306039, 0.173083, 18.768551], [13.417572, 6.948242, 17.7309]]}}, "run_times": ["r²SCAN+rVV10 relaxation of a free sheet in VASP, on 9×9 k-points, 2 runs (4 to 6 atoms): 364 to 434 s each on 16 vCPUs (AMD EPYC).", "r²SCAN and HSE06 bands of a free sheet in VASP, on 12×12 k-points (6 atoms): 520 s on 16 vCPUs (AMD EPYC).", "r²SCAN bands of a free sheet with spin–orbit coupling in VASP, on 24×24 k-points (6 atoms): 272 s on 16 vCPUs (Intel Xeon).", "r²SCAN and HSE06 bands of a free sheet in VASP, on 18×18 k-points (4 atoms): 616 s on 16 vCPUs (AMD EPYC).", "r²SCAN bands of a free sheet with spin–orbit coupling in VASP, on 36×36 k-points (4 atoms): 1,015 s on 16 vCPUs (AMD EPYC).", "r²SCAN+rVV10 search for the stack's spacing in VASP, on 3×3 k-points (70 atoms): 5,988 s on 16 vCPUs (AMD EPYC).", "r²SCAN+rVV10 relaxation of the stack in VASP, on 3×3 k-points (70 atoms): 3,892 s on 16 vCPUs (AMD EPYC).", "r²SCAN+rVV10 energy and dipole of the stack in VASP, on 3×3 k-points (70 atoms): 1,947 s on 16 vCPUs (AMD EPYC).", "r²SCAN+rVV10 energy and dipole of the stack's lower sheet in VASP, on 3×3 k-points (42 atoms): 655 s on 16 vCPUs (AMD EPYC).", "r²SCAN+rVV10 energy and dipole of the stack's upper sheet in VASP, on 3×3 k-points (28 atoms): 475 s on 16 vCPUs (AMD EPYC)."]}